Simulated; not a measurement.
{"formula": "MnIr7", "space_group": "Fm-3m", "property": "altermagnetism and spin splitting", "method": {"name": "r²SCAN", "program": "dft", "known_error": "Its classing of a given order agreed with a second analysis for all 137 antiferromagnets in our tests, so it is as sure as the calculated order and structure."}, "notes": ["The values leave out spin–orbit coupling.", "The remaining notes are on the crystal's structure and ground state.", "r²SCAN can give a metal moments that are too large, or that the real one lacks, and can choose the wrong order."], "structure": {"cell": {"a": 7.671}, "sites": [["Mn", "4a", 0, 0, 0], ["Ir", "4b", 0.5, 0.5, 0.5], ["Ir", "24d", 0, 0.25, 0.25]], "relaxed_in": "r²SCAN", "starting_structure": "a calculated one from the Alexandria database"}, "values": {"is_altermagnet": false, "largest_spin_moment_within_a_sphere_μB": 3.65}, "ground_state": {"method": "r²SCAN", "program": "dft", "energy_above_hull_meV_per_atom": 0, "magnetic_order": "antiferromagnetic"}, "notes_on_the_results": {"notes": ["In the calculated order, spins are opposed in 2/3 of the Mn–Mn pairs at 5.42 Å and in none at 7.67 Å. The real crystal's pattern can be another.", "It isn't an altermagnet, since a translation takes one spin's atoms to the other's, which makes the two spins' bands the same at every k-point. None of the orders that were searched is one."]}}